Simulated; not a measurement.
{"formula": "YCoAl4", "space_group": "Cmcm", "property": "Bader charges", "method": {"name": "r²SCAN, with Bader's analysis of the density", "program": "our DFT code", "known_error": "In our tests on over 100 crystals, our DFT code's and VASP's mean charges of an element differed by 0.01 e in the median, and by about 0.3 e at most, in perchlorates, where our DFT code's match a calculation with all the electrons."}, "notes": ["Sites are numbered by element in the order of the structure's list, and are given only where an element's atoms differ by 0.05 e or more.", "A Bader charge is not an oxidation state: in a salt it's usually smaller, and in an alloy it also counts how the atoms share the space.", "Our own script averages the atoms' charges, and gives any maximum of the density on a bond between two like atoms of a non-metal or metalloid to those atoms.", "Electrons between the atoms, as in an electride, count as an atom's unless the density has a maximum there.", "The remaining notes are on the crystal's structure and ground state.", "r²SCAN puts the magnetic metals Cr, Fe and Co too low in energy beside many of their compounds, so one that has been made can seem unstable, most of all where that element is among its competing phases."], "values": {"mean_charges_e": {"Y": 1.53, "Co": -3.94, "Al": 0.6}, "charges_of_unlike_sites_e": {"Al1": -0.55, "Al2": 0.44, "Al3": 1.26}, "mean_basin_volumes_Å3": {"Y": 15.7, "Co": 28.6, "Al": 14.4}}, "structure": {"cell": {"a": 4.033, "b": 15.529, "c": 6.515}, "sites": [["Y", "4c", 0, 0.3806, 0.25], ["Co", "4c", 0, 0.7256, 0.25], ["Al", "4a", 0, 0, 0], ["Al", "4c", 0, 0.5789, 0.25], ["Al", "8f", 0, 0.1913, 0.0535]], "relaxed_in": "r²SCAN", "starting_structure": "a calculated one from the Alexandria database"}, "ground_state": {"method": "r²SCAN", "program": "our DFT code", "energy_above_hull_meV_per_atom": 29, "magnetic_order": "none"}, "notes_on_the_results": {"notes": ["The remaining notes are on the crystal's structure and ground state.", "Another structure of this formula, one built by analogy with a form of CeCoAl₄, in space group Pmma, lies 24 meV per atom below the crystal."]}, "run_times": {"this_property": ["Our DFT code, r²SCAN single point with Bader charges (12 atoms, 480 k-points): 13 s on 16 vCPUs (Intel Xeon)."]}}